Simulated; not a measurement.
{"formula": "Mg3Rh2Cd3", "space_group": "P-62m", "property": "electric field gradients and quadrupole couplings", "method": {"name": "r²SCAN", "program": "dft", "known_error": "In our tests on 74 crystals, 83 quadrupole couplings of various elements lay typically 10% from the measured ones, and within 25% four times in five, though small ones can be far off."}, "notes": ["The gradients are for atoms at rest. Vzz is the tensor's principal value of largest size. A coupling is the size of eQVzz/h, for the isotope's tabulated quadrupole moment Q (Stone, IAEA, INDC(NDS)-0833, 2021)."], "caution": "Some of these results are doubtful; see the notes after them.", "values": {"sites": {"Mg": {"Vzz_1e21_V_per_m2": 2.09, "asymmetry": 0.54, "Vzz_axis": "at right angles to c", "isotope": "25Mg", "quadrupole_coupling_size_MHz": 10.0, "highest_NQR_line_MHz": 2.87}, "Rh": {"Vzz_1e21_V_per_m2": -2.64, "asymmetry": 0.0}, "Cd": {"Vzz_1e21_V_per_m2": 12.1, "asymmetry": 0.02}}}, "structure": {"cell": {"a": 7.265, "c": 3.174}, "sites": [["Mg", "3f", 0.4204, 0, 0], ["Rh", "2d", "1/3", "2/3", 0.5], ["Cd", "3g", 0.7637, 0, 0.5]], "relaxed_in": "r²SCAN", "starting_structure": "a calculated one from the Alexandria database"}, "ground_state": {"method": "r²SCAN", "program": "dft", "energy_above_hull_meV_per_atom": 22, "magnetic_order": "none"}, "notes_on_the_results": {"notes": ["At Rh and Cd, a coarser mesh of k-points may change the gradient by up to a quarter, or by 0.04 × 10²¹ V/m² where it is small."]}, "run_times": {"this_property": ["r²SCAN single point with electric field gradients (8 atoms, 3,744 k-points): 16 s on 16 vCPUs (Intel Xeon).", "r²SCAN single point with electric field gradients (8 atoms, 1,620 k-points): 30 s on 4 vCPUs (Intel Xeon).", "Together these used 6.3 vCPU-minutes."]}}